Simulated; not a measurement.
{"subject": "Diffusion of one W adatom on Cu(111) with Co in a quarter of its top layer", "series": ["Adatoms on Cu(111) with Co in a quarter of its top layer, in which the adatom changes", "W adatoms on Cu(111), with a solute in a quarter of its top layer, in which the solute changes"], "substrate": "The cell has Co₄Cu₆₀ and one adatom, in 10.08 × 10.08 Å at 60°, and is 21.7 Å high. It was cut from the fcc crystal (a = 3.564 Å in PBEsol), with close-packed rows along x, and its lowest 32 atoms are held. The added element's arrangement is a chosen model, p(2×2), and wasn't compared with others, such as mixed, clustered or misfitted ones. In PBEsol the slab's moments of over 0.3 μB are all parallel. The clean slab was relaxed in each semilocal method, also from one random shake, which found nothing lower by over 0.02 eV. No other reconstruction was tried, whatever the real face does.", "method": {"PBEsol": "Plane-wave PAW in the DFT code, with a cutoff of 420 eV (the middle of a smooth one), 3 × 3 k-points centred on Γ, Gaussian smearing of 0.15 eV extrapolated to zero, and a dipole correction. Spin is collinear, with a free moment. Each site and saddle is converged to 0.03 eV/Å on DFT's own forces, and each saddle's DFT curvature along its path is negative or nearly zero, unless a doubt says otherwise. Forces had an SCF tolerance of 1e-6 eV an atom, which is looser than the default. Each energy had the default, and the program's search for lower electronic states. In a magnetic slab that search keeps the order of the slab's moments.", "r²SCAN+rVV10": "Converged in the same way at its own lattice constant (-0.1%), with a cutoff of 510 eV. Its points began at PBEsol's, and it had no search of its own for other sites or paths.", "RPBE": "Converged in the same way at its own lattice constant (+3.1%), with a cutoff of 420 eV. Its points began at PBEsol's, and it had no search of its own for other sites or paths.", "search": "The learned potential PET-OMat-S v1.0.0, corrected to this case's 30 PBEsol points, proposed the structures. From 10 unlike places it found 1 site and traced 4 paths between sites, and 6 exchanges with one surface atom, of which DFT followed the lowest if it came within about 0.6 eV of the hops. Every energy here is DFT's, but which sites a saddle joins, and the stability of each point in other directions, rest on that corrected potential.", "left_out": "The energies have no zero-point or thermal part, and no spin–orbit coupling. The cell is neutral, and the surface has no defects but those named."}, "known_errors": ["No measurement on a strained, capped, alloyed or partly covered metal was compared. Against 87 measured barriers on flat faces, mostly of metals, r²SCAN+rVV10's median error is 26% (0.08 eV), more often too high than too low, which misses our mark of 20%. Between cases that share an adatom or a substrate and differ by over 0.1 eV, it has the right order in 169 of 186 pairs, with a mean error of 47% of the mean difference. The measurements have errors too, and those of different laboratories sometimes differ severalfold. On the 67 that all three have, the median errors are 25% in r²SCAN+rVV10, 26% in PBEsol and 19% in RPBE.", "Against 26 measured adsorption energies of metal atoms, nearly all on metals, r²SCAN+rVV10's median error is 26% (0.53 eV; always guessing the measured median gives 15%), and it binds too strongly in 21. That misses our mark of 10%.", "A harder search from other starts, begun on another potential, was made for 24 random cases of this sort. It changed none of 31 barriers by over 0.03 eV, and 2 more had a value in only one of the searches. Rearranged structures are only met by chance, and it met one over 0.1 eV below the usual search's lowest in 1 of those cases. In one its lowest site was 1.6 eV (20%) higher.", "In 15 random cases on flat metals, two more layers with a finer k-mesh and more vacuum changed barriers by a mean of 0.01 eV (2% of their mean size) and at most 0.03 eV, and adsorption energies by a mean of 0.04 eV (1% or less of their mean size) and at most 0.14 eV. In 1 case the larger cell gave no barrier. In one more the two cells' lowest sites were unlike structures, 2.8 eV apart.", "In 11 random cases on flat metals, a wider cell changed barriers by a mean of 0.01 eV (3% of their mean size) and at most 0.07 eV, and adsorption energies by a mean of 0.04 eV (1% of their mean size) and at most 0.11 eV. In one more the two cells' lowest sites were unlike structures, 1.1 eV apart."], "meanings": "An adsorption energy is from the clean slab and the free atom, and is negative where the atom binds. A barrier for hopping is the highest saddle on the lowest route that was found from the adatom's lowest site to a copy of it, less that site's energy. A structure counts as rearranged, and not as a site, if an atom of the slab has left its place, or if the adatom lies over 2 Å below where it would touch the slab from above (by covalent radii). In an exchange the adatom takes a surface atom's place, and that atom becomes the adatom. Its barrier also counts from the lowest site.", "doubts": ["Some of these results are doubtful; see the notes after them."], "energies_eV": {"barrier for hopping, in the easiest direction": {"PBEsol": 1.2, "r²SCAN+rVV10": 1.014, "RPBE": 1.075}, "barrier for exchange with a surface atom": {"PBEsol": 1.013, "r²SCAN+rVV10": 1.042, "RPBE": 0.784}, "adsorption energy": {"PBEsol": -5.401, "r²SCAN+rVV10": -3.934, "RPBE": -3.956}, "energy after an exchange, from the adatom's lowest site": {"PBEsol": -1.896}, "adsorption energy in the rearranged structure": {"PBEsol": -7.297}}, "agreement_between_methods": ["The barrier for hopping spans 0.186 eV among these 3 methods, or 17% of their mean size.", "The adsorption energy spans 1.467 eV among these 3 methods, or 33% of their mean size.", "Of the easiest hop and exchange, the easiest hop is lower in r²SCAN+rVV10, while exchange is lower in PBEsol and RPBE.", "They agree on the sign of each energy that more than one of them gives."], "rates_per_second": {"about": "At 25, 100, 250 and 400 °C, for crossing one copy of that saddle from the site that its barrier counts from, by transition-state theory with no tunnelling or recrossing. The prefactors haven't been checked against measurements, and an error of 0.1 eV in a barrier changes a rate 49-fold at 25 °C and 5.6-fold at 400 °C.", "hopping, in the easiest direction": {"prefactor": "6.2e12, 7.8e12, 1.1e13, 1.4e13 (assumed to be kT/h, so these rates may be tenfold off or more)", "PBEsol": "3.2e-8, 4.8e-4, 3.0e1, 1.5e4", "r²SCAN+rVV10": "4.5e-5, 1.6e-1, 1.9e3, 3.6e5", "RPBE": "4.2e-6, 2.4e-2, 4.8e2, 1.3e5", "fastest_over_slowest": "1.4e3, 3.3e2, 62, 25"}, "exchange with a surface atom": {"prefactor": "6.2e12, 7.8e12, 1.1e13, 1.4e13 (assumed to be kT/h, so these rates may be tenfold off or more)", "PBEsol": "4.7e-5, 1.6e-1, 1.9e3, 3.7e5", "r²SCAN+rVV10": "1.5e-5, 6.6e-2, 1.0e3, 2.2e5", "RPBE": "3.5e-1, 2.0e2, 3.1e5, 1.9e7", "fastest_over_slowest": "2.3e4, 3.1e3, 3.1e2, 85"}}, "routes_in_PBEsol": {"barrier for hopping, in the easiest direction": "Routes of this height span the whole plane. On the corrected potential one of them has 4 moves, of 0.6, 3.4, 0.6 and 1.0 Å, and advances by (-2.5, -4.4) Å.", "barrier for exchange with a surface atom": "On the corrected potential the Cu atom that is pushed out ends 3.5 Å from where the adatom was."}, "sites_and_saddles_in_PBEsol": {"lowest site": {"place": "0.5 Å from a bridge", "nearest_neighbours_A": "1 Co at 2.04, 1 Cu at 2.41", "height_over_the_clean_slab's_outermost_atom_A": 1.57, "most_displaced_atom_of_the_slab": "Co, by 0.21 Å", "adatom's_Bader_charge_e": 0.38, "adatom's_Hirshfeld_moment_muB_along_the_top_layer's": 1.12, "change_in_the_work_function_eV": -0.69, "atoms_around_the_adatom_A": "W 0.00 0.00 0.00; Co -0.97 0.20 -1.79; Cu 1.83 0.15 -1.57; Cu 0.47 -2.02 -1.46; Cu 0.45 2.27 -1.44; Cu -2.07 -2.02 -1.51; Cu -2.08 2.35 -1.54; Cu 0.44 -0.58 -3.63; Cu -3.37 0.14 -1.55; Cu 2.99 -2.05 -1.55; Cu -0.81 1.64 -3.65; Cu 2.98 2.35 -1.55"}, "saddle of the hop": {"energy_over_the_lowest_site_eV": 1.2, "nearest_neighbours_A": "1 Cu at 2.25, 1 Co at 2.29, 1 Cu at 2.40, 1 Cu at 2.51", "height_over_the_clean_slab's_outermost_atom_A": 1.32, "most_displaced_atom_of_the_slab": "Cu, by 0.85 Å", "adatom's_Bader_charge_e": 0.44, "adatom's_Hirshfeld_moment_muB_along_the_top_layer's": 0.67, "change_in_the_work_function_eV": -0.46, "adatom's_rough_share_of_the_motion_along_the_path": 0.39, "atoms_around_the_adatom_A": "W 0.00 0.00 0.00; Cu -0.30 -1.33 -1.79; Co 1.88 -0.52 -1.19; Cu 1.02 1.76 -1.27; Cu -1.45 1.66 -1.21; Co -2.47 -0.58 -1.23; Cu -0.24 0.75 -3.28; Cu 1.10 -3.00 -1.12; Cu -1.60 -3.02 -1.08; Cu 1.16 -1.37 -3.49; Cu 3.51 1.52 -1.28; Co -0.25 3.84 -1.39; Cu 2.27 0.84 -3.31; Cu -1.67 -1.37 -3.51"}, "saddle of the exchange": {"energy_over_the_lowest_site_eV": 1.013, "nearest_neighbours_A": "1 Co at 2.08, 1 Cu at 2.36, 1 Cu at 2.37", "height_over_the_clean_slab's_outermost_atom_A": 1.28, "most_displaced_atom_of_the_slab": "Cu, by 1.74 Å, with its neighbours 1 Co at 2.27, 1 Cu at 2.31, 1 W at 2.36 Å", "adatom's_Bader_charge_e": 0.48, "adatom's_Hirshfeld_moment_muB_along_the_top_layer's": 1.06, "change_in_the_work_function_eV": -0.34, "adatom's_rough_share_of_the_motion_along_the_path": 0.4, "atoms_around_the_adatom_A": "W 0.00 0.00 0.00; Co 1.10 1.03 -1.43; Cu -0.37 -2.33 0.08; Cu -1.63 1.08 -1.34; Cu 2.10 -1.24 -1.15; Cu -2.45 -1.22 -1.12; Cu -0.27 0.18 -3.28; Cu -0.24 3.15 -1.26; Cu 3.53 0.89 -1.27; Cu 1.03 -3.51 -1.33; Cu 0.99 -1.97 -3.30; Cu 2.26 0.18 -3.34; Cu 2.26 3.14 -1.26; Co -1.54 -3.54 -1.44; Cu -1.50 -1.99 -3.31"}, "end of the exchange": {"energy_over_the_lowest_site_eV": -1.896, "nearest_neighbours_A": "1 Co at 2.34, 1 Co at 2.44, 1 Cu at 2.51, 1 Cu at 2.56, 4 Cu at 2.57, 1 Cu at 2.59, 1 Cu at 2.60", "height_over_the_clean_slab's_outermost_atom_A": 0.05, "most_displaced_atom_of_the_slab": "Cu, by 2.54 Å, with its neighbours 1 Co at 2.31, 1 Cu at 2.39, 1 W at 2.51 Å", "place": "in the place of the atom that it pushed out", "adatom's_Bader_charge_e": 0.58, "adatom's_Hirshfeld_moment_muB_along_the_top_layer's": 0.0, "change_in_the_work_function_eV": -0.31, "atoms_around_the_adatom_A": "W 0.00 0.00 0.00; Co 1.18 2.02 -0.06; Co -1.19 -2.13 -0.11; Cu -1.43 -0.92 1.85; Cu -0.01 1.45 -2.11; Cu -1.32 2.20 0.01; Cu -1.26 -0.74 -2.11; Cu 1.28 -0.77 -2.09; Cu 2.57 -0.07 0.00; Cu 1.31 -2.23 0.01; Cu -2.60 0.04 0.00; Cu 2.52 1.42 -2.07; Cu -2.53 1.44 -2.08; Cu 0.02 -2.94 -2.09"}, "rearranged structure": {"energy_over_the_lowest_site_eV": -1.896, "nearest_neighbours_A": "1 Co at 2.34, 1 Co at 2.44, 1 Cu at 2.51, 1 Cu at 2.56, 4 Cu at 2.57, 1 Cu at 2.59, 1 Cu at 2.60", "height_over_the_clean_slab's_outermost_atom_A": 0.05, "most_displaced_atom_of_the_slab": "Cu, by 2.61 Å, with its neighbours 1 Cu at 2.39, 1 Cu at 2.45, 1 Co at 2.48, 4 Cu at 2.51, 1 Co at 2.59, 1 W at 2.60, 1 Cu at 2.62 Å", "adatom's_Bader_charge_e": 0.58, "adatom's_Hirshfeld_moment_muB_along_the_top_layer's": 0.0, "change_in_the_work_function_eV": -0.31, "atoms_around_the_adatom_A": "W 0.00 0.00 0.00; Co 2.34 0.01 -0.06; Co -2.44 0.03 -0.11; Cu -1.51 -0.78 1.85; Cu 1.25 -0.73 -2.11; Cu 1.24 -2.24 0.01; Cu -1.27 -0.72 -2.11; Cu -0.02 1.49 -2.09; Cu 1.23 2.26 0.00; Cu -1.27 2.25 0.01; Cu -1.26 -2.27 0.00; Cu 2.49 1.47 -2.07; Cu -0.02 -2.91 -2.08; Cu -2.53 1.48 -2.09"}}, "clean_surface": {"work_function_eV": {"PBEsol": 4.97, "r²SCAN+rVV10": 4.96, "RPBE": 4.58}, "top_layer's_d_band_centre_from_the_Fermi_level_eV": {"PBEsol": {"Co": -1.06, "Cu": -2.46}}, "largest_Hirshfeld_moment_of_an_atom_muB": {"PBEsol": 1.55, "r²SCAN+rVV10": 1.91, "RPBE": 1.76}}, "free_atom": {"moment_muB": {"PBEsol": 6.0, "r²SCAN+rVV10": 6.0, "RPBE": 6.0}, "note": "Each is that method's lowest state, while the real atom has 4 unpaired electrons (by ASE's table)."}, "notes_on_the_results": {"doubts": ["The search met a structure in which the atom has gone beneath the surface, or displaced or reacted with its atoms, and which is 1.90 eV lower in PBEsol. So any barriers are those of a metastable adatom, and the barrier to that structure, which wasn't calculated, may be lower."]}, "run_times": ["r²SCAN+rVV10 relaxation of a bulk metal in the DFT code (1 atoms): 8 s on 8 vCPUs (AMD EPYC).", "r²SCAN+rVV10 relaxation of a clean slab (64 atoms): 3,231 s on 16 vCPUs (AMD EPYC).", "PBEsol relaxation of a bulk metal in the DFT code (1 atoms): 7 s on 8 vCPUs (AMD EPYC).", "PBEsol relaxation of a clean slab, 2 runs (64 atoms): 38 to 517 s each on 16 vCPUs (AMD EPYC).", "search for sites and paths on the learned potential PET-OMat-S v1.0.0 (65 atoms): 263 s on 8 vCPUs (AMD EPYC).", "PBEsol single points that steer the search in the DFT code, 9 runs (65 atoms): 328 to 950 s each on 16 vCPUs (AMD EPYC, Intel Xeon, Intel Xeon 6975P-C).", "search for sites and paths on the learned potential PET-OMat-S v1.0.0, corrected to the DFT points so far, 3 runs (65 atoms): 182 to 360 s each on 8 vCPUs (AMD EPYC, Intel Xeon).", "PBEsol points that settle a minimum, and its search for lower states, in the DFT code, 3 runs (65 atoms): 814 to 2,116 s each on 16 vCPUs (AMD EPYC, Intel Xeon).", "PBEsol points that settle a saddle, and its search for lower states, in the DFT code, 2 runs (65 atoms): 1,286 to 2,079 s each on 16 vCPUs (AMD EPYC).", "PBEsol single point of a clean slab, with the search for lower states, in the DFT code (64 atoms): 455 s on 16 vCPUs (AMD EPYC).", "PBEsol states of a free atom in the DFT code (1 atoms): 13 s on 8 vCPUs (AMD EPYC).", "r²SCAN+rVV10 single point of a clean slab, with the search for lower states, in the DFT code (64 atoms): 2,646 s on 16 vCPUs (AMD EPYC).", "r²SCAN+rVV10 states of a free atom in the DFT code (1 atoms): 32 s on 8 vCPUs (AMD EPYC).", "r²SCAN+rVV10 points that settle a minimum, and its search for lower states, in the DFT code (65 atoms): 4,638 s on 16 vCPUs (AMD EPYC).", "r²SCAN+rVV10 points that settle a saddle, and its search for lower states, in the DFT code, 2 runs (65 atoms): 2,292 to 9,011 s each on 16 vCPUs (AMD EPYC).", "RPBE relaxation of a bulk metal in the DFT code (1 atoms): 6 s on 8 vCPUs (AMD EPYC).", "RPBE relaxation of a clean slab, 2 runs (64 atoms): 41 to 1,296 s each on 16 vCPUs (AMD EPYC).", "RPBE single point of a clean slab, with the search for lower states, in the DFT code (64 atoms): 1,480 s on 16 vCPUs (AMD EPYC).", "RPBE states of a free atom in the DFT code (1 atoms): 13 s on 8 vCPUs (AMD EPYC).", "RPBE points that settle a minimum, and its search for lower states, in the DFT code (65 atoms): 3,960 s on 16 vCPUs (Intel Xeon).", "RPBE points that settle a saddle, and its search for lower states, in the DFT code, 2 runs (65 atoms): 2,956 to 5,010 s each on 16 vCPUs (AMD EPYC)."]}